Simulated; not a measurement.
{"formula": "Zn2SnO4", "space_group": "Imma", "property": "barrier to an ion's migration", "of": {"ion": "O", "charge": -2, "mechanism": "vacancy", "path": "the easiest"}, "method": {"name": "r²SCAN in a supercell, on paths from nudged elastic bands in the learned potential PET-MAD", "program": "The DFT code, with UPET 0.3.1 and ASE 3.30 for the paths", "known_error": "For doubly charged ions in crystals without moments we have compared only four barriers with measurements, which plain r²SCAN missed by 0.1 to 0.3 eV, three of them too low."}, "notes": ["The barrier is the least energy, above the lowest form of one isolated vacancy, at which the hops that were found join into an endless path. The energy to make the vacancy, its binding to other defects, and zero-point motion are left out.", "The supercell has 56 atoms and repeats every 8.7 Å, with the crystal's lattice held. The vacancy is made by removing O²⁻, against a uniform background charge, so no polaron goes with it.", "The potential's own figures come from structures that the learned potential PET-MAD relaxed and DFT didn't. The potential was trained on r²SCAN, and has no notion of charge.", "Within one search, any second potential only recalculates the energies, with no atom moved, and its figures aren't given here.", "An element's sites are numbered in the order in which the structure lists them.", "The search follows a limited number of forms and hops, and can miss a lower path.", "Fixed settings of the search for hops, unless a run says otherwise: BFGS relaxes the defect's forms to 0.015 eV/Å or for 150 steps, whichever comes first. Each hop is first relaxed halfway along, in up to 5 of the roomiest ways past the atoms in between. Only hops that may bear on a barrier, and a few more, get a band, by one of those ways. Another way gets one only if its middle lies below that band's top, so a lower way can be missed. A band starts with 5 to 9 images between its ends, and has springs of 1 eV/Å² and the improved tangent. FIRE moves it to 0.3 eV/Å or for 25 steps, and then, with its top image climbing and looser limits for the others, to 0.04 eV/Å or for 80 steps. A band that passes a resting place is split there. A top image that hasn't settled is then moved on its own, by BFGS. A hop is given up if its ends relax to other places, if over 0.12 eV/Å is left on its top image, or if an atom jumps over 2.2 Å between images. In a larger cell BFGS relaxes each form and saddle to 0.01 eV/Å or for 110 steps, with a saddle kept from moving along its band. Any band still running 120 minutes into the search is stopped, and so is any relaxation at 180 minutes.", "Fixed settings of DFT's correction of a hop: it takes up to 10 quasi-Newton steps, which start from the potential's force constants and move no atom over 0.2 Å. They end once the next is predicted to change the energy by under 0.02 eV, or 0.06 after the last that is allowed, and that change is added. A saddle whose first forces reach 0.15 eV/Å (rms) is also tested by a step off it, if any step is left.", "The values leave out spin–orbit coupling.", "The remaining notes are on the crystal's structure and ground state.", "The gap of an oxide of Zn, Cd, In or tetravalent Sn in r²SCAN is often half the real one."], "caution": "Some of these results are doubtful; see the notes after them.", "structure": {"cell": {"a": 5.996, "b": 6.236, "c": 8.672}, "sites": [["Zn", "4c", 0.25, 0.25, 0.25], ["Zn", "4e", 0, 0.25, 0.641], ["Sn", "4a", 0, 0, 0], ["O", "8h", 0, 0.0168, 0.2348], ["O", "8i", 0.2332, 0.25, 0.0008]], "relaxed_in": "r²SCAN", "starting_structure": "a calculated one from the Materials Project"}, "values": {"barrier_eV": 1.13, "path_crosses_the_crystal": "along a", "hops_calculated_in_DFT": [{"between": "O1 and O1", "length_Å": 3.01, "direction": "in the ac plane", "saddle_above_the_lowest_form_eV": 1.13}], "energy_above_the_lowest_form_eV": {"O1": 0.0, "O2": 0.89}, "neighbours_of_the_moving_ion": {"at_the_limiting_saddle": "3 Zn at 1.97 to 2.11 Å and 2 Sn at 2.63 to 2.71 Å", "nearest_other_atom_there": "O at 2.68 Å", "nearest_Zn_there_had_they_not_moved": "1.84 to 2.20 Å", "nearest_Zn_when_it_is_on_its_lattice_site": "3 at 1.98 to 2.09 Å"}, "by_the_learned_potential_alone": {"barrier_without_size_correction_eV": null, "energies_along_the_limiting_hop_without_size_correction_eV": [0.0, 0.37, 0.94, 1.6, 0.95, 0.36, 0.0], "limiting_hop_bows_by_Å": 0.4}}, "ground_state": {"method": "r²SCAN", "program": "dft", "energy_above_hull_meV_per_atom": 19, "magnetic_order": "none"}, "notes_on_the_results": {"notes": ["As the potential relaxes it in this supercell, without DFT, the vacancy is lowest at O1. It is 0.41 eV higher at O2.", "The barrier isn't corrected for the strain between the defect and its periodic copies, which is often worth 0.1 eV. The potential's correction, from a cell of 224 atoms (14.8 Å), wasn't applied, since the potential misses r²SCAN's energy for a form or saddle here by over 0.2 eV. By a sum over point charges, the charge's interaction with its copies makes the barrier too high by about 0.7 eV divided by the static permittivity, which wasn't calculated.", "On the potential's vacancy and saddle, r²SCAN found forces of 0.69 eV/Å (rms). Relaxing them in r²SCAN moved atoms by up to 0.52 Å. That took 4 steps for the vacancy and 4 steps for the saddle.", "Of 15 candidate hops, the potential has a finished band for 8. With no correction for the cell's size, it has the limiting hop's top at 1.60 eV. The lowest hops that this calculation left to the potential are one from O1 to O2, of 2.98 Å, with its top at 1.80 eV; one from O1 to O1, of 2.91 Å along b, at 2.17 eV; one from O1 to O1, of 3.33 Å along b, at 2.45 eV. Those with no finished band include one from O1 to O2, of 3.15 Å, whose roughly relaxed middle lies at 2.57 eV.", "No barrier is given for all three directions, since the search in the learned potential failed to reach the saddle of a hop that may decide the barrier, and a second search, in PET-OMat, gave no sound path either.", "The potential's own barrier has no value, since the top of a hop that may decide the barrier changes from 1.60 to 1.12 eV between supercells of 56 and 224 atoms. Taken as they stand, its energies give 1.60 eV in this supercell.", "The remaining notes are on the crystal's structure and ground state.", "Learned potentials relaxed some other structures of this formula and put them higher, and DFT didn't calculate them, so one may still be lower."]}, "run_times": {"this_property": ["The learned potential PET-MAD, relaxations and nudged elastic bands for a vacancy's hops, then single points of the smaller cell in PET-OMat (55 atoms, at least 8 paths, minima and saddles relaxed again with 223 atoms): 7.9 min on 16 vCPUs (AMD EPYC).", "The learned potential PET-MAD, finite-difference Hessian to precondition DFT's steps, 3 runs (55 atoms): 38 s each on 4 vCPUs (Intel Xeon), summing to 1.9 min.", "r²SCAN single point, 15 runs (55 atoms, 1 k-point, charged cell): 12 to 20 s each on 4 vCPUs (AMD EPYC), summing to 3.8 min.", "Together these used 2.5 vCPU-hours."]}}